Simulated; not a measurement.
{"formula": "CH6Br3MnP", "space_group": "P1", "property": "magnetic ordering temperature, exchange couplings and magnons", "method": {"name": "r²SCAN linear response, with a classical Monte Carlo", "program": "The DFT code and UppASD 6.0.2"}, "notes": ["These values belong to the calculated collinear order, which may well not be the real one, and another order would have others.", "The spins are turned slightly, with all the electrons free to relax, and the energy is mapped on E = −Σ J e·e over pairs of unit vectors, so a positive J favours parallel spins.", "The model leaves out anisotropy, which can hold a collinear order against a small gain.", "The Curie–Weiss temperature is much rougher than an ordering temperature, and can have the wrong sign where couplings compete.", "A coupling's neighbours are the number of such pairs that an atom of its first site has, on average.", "With the same couplings, quantum spins S would have mean-field and Curie–Weiss temperatures (S + 1)/S times as large as these classical ones.", "An element's sites are numbered as they come in the structure.", "The remaining notes are on the crystal's structure and ground state.", "Without a U, the gap in r²SCAN+rVV10 of a compound with moments on an open d shell can be several times too narrow.", "r²SCAN+rVV10 can choose the wrong magnetic order, or give one to a crystal that really has none."], "caution": "Some of these results are doubtful; see the notes after them.", "structure": {"cell": {"a": 6.492, "b": 7.801, "c": 15.374, "alpha": 90.75, "beta": 85.93, "gamma": 87.45}, "sites": [["Mn", "1a", 0, 0, 0], ["Mn", "1a", 0.1252, 0.4983, 0.4997], ["Mn", "1a", 0.5002, 0.9973, 0.0007], ["Mn", "1a", 0.6274, 0.4961, 0.4999], ["C", "1a", 0.2533, 0.4796, 0.8795], ["C", "1a", 0.4301, 0.0167, 0.37], ["C", "1a", 0.7901, 0.0854, 0.7355], ["C", "1a", 0.9085, 0.5544, 0.2276], ["P", "1a", 0.2766, 0.9572, 0.2843], ["P", "1a", 0.3009, 0.5751, 0.7763], ["P", "1a", 0.7778, 0.4899, 0.1354], ["P", "1a", 0.8283, -0.0074, 0.6287], ["H", "1a", 0.1093, 0.4124, 0.8802], ["H", "1a", 0.1394, 0.6902, 0.7586], ["H", "1a", 0.3517, 0.8041, 0.2435], ["H", "1a", 0.2648, 0.0821, 0.2194], ["H", "1a", 0.2417, 0.5793, 0.9303], ["H", "1a", 0.3221, 0.45, 0.7092], ["H", "1a", 0.4252, 0.9172, 0.4192], ["H", "1a", 0.3682, 0.1382, 0.3987], ["H", "1a", 0.3806, 0.3885, 0.8908], ["H", "1a", 0.4832, 0.6644, 0.7732], ["H", "1a", 0.5886, 1.0306, 0.3435], ["H", "1a", 0.5808, 0.5719, 0.1357], ["H", "1a", 0.6574, 0.8994, 0.6092], ["H", "1a", 0.6528, 0.1714, 0.739], ["H", "1a", 0.8238, 0.513, 0.2868], ["H", "1a", 0.7496, 0.3126, 0.1361], ["H", "1a", 0.7698, 0.9836, 0.783], ["H", "1a", 0.8603, 0.1155, 0.5637], ["H", "1a", 0.9151, 0.6935, 0.2278], ["H", "1a", 0.9244, 0.1569, 0.7496], ["H", "1a", 0.8831, 0.5332, 0.057], ["H", "1a", 1.064, 0.4945, 0.2227], ["H", "1a", 1.0026, 0.8794, 0.6232], ["H", "1a", 1.0744, -0.0713, 0.3174], ["Br", "1a", 0.2259, 0.2362, 0.0762], ["Br", "1a", 0.2726, 0.0032, 0.8623], ["Br", "1a", 0.2487, 0.7655, 0.0702], ["Br", "1a", 0.3525, 0.7316, 0.5748], ["Br", "1a", 0.3997, 0.508, 0.3614], ["Br", "1a", 0.3775, 0.2606, 0.57], ["Br", "1a", 0.7447, 0.2418, 0.9446], ["Br", "1a", 0.7274, -0.0191, 0.1442], ["Br", "1a", 0.7736, 0.7658, 0.9254], ["Br", "1a", 0.8523, 0.4962, 0.6411], ["Br", "1a", 0.8733, 0.7457, 0.4429], ["Br", "1a", 0.9048, 0.2711, 0.4217]], "relaxed_in": "r²SCAN+rVV10", "starting_structure": "a calculated one from the Alexandria database"}, "values": {"curie_temperature_K": null, "mean_field_temperature_K": 115, "curie_weiss_temperature_K": -119, "model_keeps_the_order": false, "magnon_bandwidth_meV": null, "mean_spins_with_what_they_induce_μB": {"Mn1": 4.99, "Mn2": 4.99, "Mn3": 4.99, "Mn4": 4.99}, "chief_couplings": [{"pair": "Mn2–Mn4", "distance_Å": 3.23, "neighbours": 1, "spins": "opposed", "J_meV": -15.5}, {"pair": "Mn2–Mn4", "distance_Å": 3.26, "neighbours": 1, "spins": "opposed", "J_meV": -14.3}, {"pair": "Mn1–Mn3", "distance_Å": 3.25, "neighbours": 2, "spins": "opposed", "J_meV": -15.0}, {"pair": "Mn1–Mn1", "distance_Å": 7.8, "neighbours": 2, "spins": "parallel", "J_meV": -0.17}, {"pair": "Mn1–Mn2", "distance_Å": 8.55, "neighbours": 1, "spins": "parallel", "J_meV": -0.04}, {"pair": "Mn1–Mn2", "distance_Å": 8.67, "neighbours": 2, "spins": "parallel", "J_meV": -0.01}]}, "ground_state": {"method": "r²SCAN+rVV10", "program": "dft", "energy_above_hull_meV_per_atom": 0, "magnetic_order": "ferrimagnetic", "kind_of_order_is_decided_in_this_method": null}, "notes_on_the_results": {"notes": ["In this calculation it is an insulator.", "All of one atom's couplings add up to: Mn1 +29.4, Mn2 +29.4, Mn3 +29.4, Mn4 +29.3 meV. In such a sum each counts as positive where it favours this order. The model fades them out between 7 and 14 Å, and each sum is of the faded ones, though the chief couplings are given whole. In the model, parallel spins lie 30 meV per spin above this order, with the structure held.", "Cooled in UppASD, the model ends in a spiral or canted state, 0.09 meV per spin below this order. That gain is 0.6% of the cooled state's energy. In that state the Mn1–Mn1 pairs at 7.80 Å that are parallel in this order have a mean cosine of −1.00, and the Mn3–Mn3 pairs at 7.80 Å that are parallel in this order have a mean cosine of −1.00.", "In a classical Monte Carlo (UppASD) the cooled state orders at 7.9 K, against 115 K in mean field. Since that state isn't the collinear order that was calculated, only the mean-field figure, which is nearly the same for both, is given as a value. Its couplings of over a twentieth of the strongest join the spins only into chains. The Monte Carlo's figure then rests on what little holds the order together, and on the shape of the sample that was simulated, so it isn't given as a value. Whether and where the real crystal orders would also depend on quantum fluctuations and on the anisotropy, which is left out.", "The response is on a k-mesh of 30 points, with a smearing of 0.05 eV.", "For Cr, Mn, Fe and Ni, r²SCAN's couplings are usually too strong (judging by Alaei et al., arXiv:2504.15764). Classical spins order too low, which partly hides that in the temperature.", "The remaining notes are on the crystal's structure and ground state.", "Whether the kind of order is decided isn't given, since it didn't pass our checks.", "The crystal's relaxation moved far from the starting structure.", "Its opposed Mn moments are equal, as in an antiferromagnet, and it counts as ferrimagnetic only because no symmetry relates their sites."]}, "run_times": {"this_property": ["r²SCAN single point (48 atoms, 24 k-points, spin-polarised, light settings): 24 s on 16 vCPUs (Intel Xeon).", "r²SCAN single point with exchange couplings (48 atoms, 30 k-points, spin-polarised): 4.2 min on 16 vCPUs (Intel Xeon).", "UppASD, classical Heisenberg Monte Carlo temperature scan with the model's ground state (4 spins and 104 couplings per cell, supercells of some thousands of spins): 2.7 min on 2 vCPUs (AMD EPYC).", "Together these used 79 vCPU-minutes."]}}